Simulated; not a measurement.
{"formula": "C11H9ClN2", "space_group": "P-1", "property": "Bader charges", "method": {"name": "r²SCAN+rVV10, with Bader's analysis of the density", "program": "our DFT code", "known_error": "In our tests on over 100 crystals, our DFT code's and VASP's mean charges of an element differed by 0.01 e in the median, and by about 0.3 e at most, in perchlorates, where our DFT code's match a calculation with all the electrons."}, "notes": ["Sites are numbered by element in the order of the structure's list, and are given only where an element's atoms differ by 0.05 e or more.", "A Bader charge is not an oxidation state: in a salt it's usually smaller, and in an alloy it also counts how the atoms share the space.", "Our own script averages the atoms' charges, and gives any maximum of the density on a bond between two like atoms of a non-metal or metalloid to those atoms.", "The remaining notes are on the crystal's structure and ground state.", "In a crystal of molecules, the gap in r²SCAN+rVV10 was typically 35 to 45% narrower than by G₀W₀ in our tests."], "values": {"mean_charges_e": {"C": 0.18, "H": 0.11, "N": -1.33, "Cl": -0.27}, "charges_of_unlike_sites_e": {"C1": 0.01, "C2": -0.02, "C3": -0.03, "C4": 0.03, "C5": 0.44, "C6": -0.02, "C7": -0.03, "C8": 0.02, "C9": 1.04, "C10": -0.04, "C11": 0.54, "H1": 0.06, "H2": 0.07, "H3": 0.07, "H4": 0.06, "H5": 0.05, "H6": 0.49, "H7": 0.04, "H8": 0.08, "H9": 0.06}, "mean_basin_volumes_Å3": {"C": 10.1, "H": 6.1, "N": 14.6, "Cl": 29.6}}, "structure": {"cell": {"a": 3.775, "b": 10.66, "c": 12.387, "alpha": 64.93, "beta": 88.11, "gamma": 88.5}, "sites": [["C", "2i", -0.0001, 0.4261, 0.2344], ["C", "2i", 0.0039, 0.6644, 0.088], ["C", "2i", 0.0965, 0.5264, 0.1224], ["C", "2i", 0.1919, 0.5312, 0.6895], ["C", "2i", 0.19, 0.2944, 0.834], ["C", "2i", 0.2186, 0.1229, 0.6937], ["C", "2i", 0.2663, 0.0358, 0.6379], ["C", "2i", 0.2898, 0.3944, 0.721], ["C", "2i", 0.339, 0.0792, 0.8106], ["C", "2i", 0.4303, 0.9069, 0.6977], ["C", "2i", 0.4649, 0.1281, 0.1869], ["H", "2i", 0.0722, 0.3182, 0.2626], ["H", "2i", 0.0884, 0.7429, 0.0019], ["H", "2i", 0.0817, 0.2211, 0.6496], ["H", "2i", 0.171, 0.0681, 0.5482], ["H", "2i", 0.2522, 0.4964, 0.0618], ["H", "2i", 0.3465, 0.1062, 0.9644], ["H", "2i", 0.3408, 0.2283, 0.1354], ["H", "2i", 0.4549, 0.3679, 0.6605], ["H", "2i", 0.47, 0.8358, 0.6567], ["N", "2i", 0.2928, 0.1558, 0.8751], ["N", "2i", 0.495, 0.9544, 0.8692], ["Cl", "2i", 0.3293, 0.6556, 0.5504]], "relaxed_in": "r²SCAN+rVV10", "starting_structure": "a measured one from the Crystallography Open Database"}, "ground_state": {"method": "r²SCAN+rVV10", "program": "our DFT code", "energy_above_hull_meV_per_atom": 247, "magnetic_order": "none"}, "run_times": {"this_property": ["Our DFT code, r²SCAN+rVV10 single point with Bader charges (46 atoms, 90 k-points): 27 s on 16 vCPUs (Intel Xeon)."]}}